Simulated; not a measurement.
{"formula": "(O2)AuF6", "space_group": "P-1", "property": "electric field gradients and quadrupole couplings", "method": {"name": "r²SCAN+rVV10", "program": "dft", "known_error": "These runs use the DFT code's usual PAW data, as the ground state did."}, "notes": ["The gradients are for atoms at rest. Vzz is the tensor's principal value of largest size. A coupling is the size of eQVzz/h, for the isotope's tabulated quadrupole moment Q (Stone, IAEA, INDC(NDS)-0833, 2021). A site's number counts its element's sites in the structure's order.", "Spin–orbit coupling is left out, which can move the gradients at and beside Au. In our tests it moved some heavy elements' by next to nothing, and Bi's in Bi₂Se₃ by over half.", "The gradients are those of the magnetic state, whose order, uneven filling of the orbitals or slight distortion can give a site a gradient or an asymmetry that the structure's symmetry forbids. Where it makes a site's atoms differ, the largest is given. An NQR line leaves out the hyperfine field of that order, which would split it.", "The remaining notes are on the crystal's structure and ground state.", "r²SCAN+rVV10 can choose the wrong magnetic order, or give one to a crystal that really has none."], "caution": "The crystal's structure or ground state is in some doubt; see the notes after the results.", "structure": {"cell": {"a": 4.805, "b": 4.874, "c": 5.054, "alpha": 87.35, "beta": 79.67, "gamma": 76.44}, "sites": [["Au", "1a", 0, 0, 0], ["O", "2i", 0.3986, 0.491, 0.4614], ["F", "2i", 0.0601, 0.3057, 0.1867], ["F", "2i", 0.2128, 0.0976, 0.6669], ["F", "2i", 0.3528, 0.7671, 0.0817]], "relaxed_in": "r²SCAN+rVV10", "starting_structure": "a calculated one from the Materials Project"}, "values": {"sites": {"Au": {"Vzz_1e21_V_per_m2": -7.37, "asymmetry": 0.25, "Vzz_axis": "towards a neighbouring F", "isotope": "197Au", "quadrupole_coupling_size_MHz": 97.4, "highest_NQR_line_MHz": 49.2}, "O": {"Vzz_1e21_V_per_m2": -16.6, "asymmetry": 0.41, "isotope": "17O", "quadrupole_coupling_size_MHz": 10.3, "highest_NQR_line_MHz": 2.99}, "F1": {"Vzz_1e21_V_per_m2": 29.8, "asymmetry": 0.07}, "F2": {"Vzz_1e21_V_per_m2": 28.8, "asymmetry": 0.12}, "F3": {"Vzz_1e21_V_per_m2": 27.5, "asymmetry": 0.24}}}, "ground_state": {"method": "r²SCAN+rVV10", "program": "dft", "energy_above_hull_meV_per_atom": 5, "magnetic_order": "ferromagnetic", "kind_of_order_is_decided_in_this_method": false}, "notes_on_the_results": {"notes": ["By Löwdin's projections in the DFT code, Au's d orbitals hold 8.21 electrons, and dxy + dx²−y² − (dxz + dyz)/2 − dz² is −0.02, with z along the axis of Vzz. These counts move charge from anions to cations, so they compare only between sites with like neighbours, and to about 0.03 electron. A positive imbalance makes Vzz more positive, but uneven p orbitals, which aren't counted, often outweigh it.", "The gradient at Au is less sure than the known error says. Those of linear gold(I) were 11 to 38% too small, and those of square-planar gold(III) up to 1.9 mm/s off, most of all where the measured one is near zero.", "The remaining notes are on the crystal's structure and ground state.", "Started from a learned potential's guess instead, DFT relaxes the crystal into another form, with space group P-1 and 12.65 Å³ per atom, which is 5 meV per atom lower.", "The crystal lies 5 meV per atom above another structure of this formula, one from the Materials Project in space group P-1 too, with much the same sites.", "The magnetic order is undecided, since the lowest states are too close to rank with confidence.", "The gap depends on the order: in r²SCAN+rVV10 and on the same k-points, another state, with opposed spins and no net moment, has a gap that is 0.06 eV wider.", "In r²SCAN+rVV10, a gap as narrow as this crystal's is often half the real one, or less."]}, "run_times": {"this_property": ["r²SCAN+rVV10 single point with electric field gradients (9 atoms, 384 k-points, spin-polarised): 45 s on 4 vCPUs (Intel Xeon).", "r²SCAN+rVV10 single point (9 atoms, 384 k-points, spin-polarised): 33 s on 16 vCPUs (AMD EPYC).", "Together these used 12 vCPU-minutes."]}}